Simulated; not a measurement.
{"formula": "Na4ScSbO6", "space_group": "C2", "property": "electric field gradients and quadrupole couplings", "method": {"name": "r²SCAN", "program": "dft", "known_error": "In our tests on 74 crystals, 83 quadrupole couplings of various elements lay typically 10% from the measured ones, and within 25% four times in five, though small ones can be far off."}, "notes": ["The gradients are for atoms at rest. Vzz is the tensor's principal value of largest size. A coupling is the size of eQVzz/h, for the isotope's tabulated quadrupole moment Q (Stone, IAEA, INDC(NDS)-0833, 2021). A site's number counts its element's sites in the structure's order.", "Spin–orbit coupling is left out, which can move the gradients at and beside Sb. In our tests it moved some heavy elements' by next to nothing, and Bi's in Bi₂Se₃ by over half.", "The remaining notes are on the crystal's structure and ground state.", "The gap in r²SCAN is typically 20 to 30% too narrow, by our tests."], "caution": "Some of these results are doubtful; see the notes after them.", "structure": {"cell": {"a": 5.516, "b": 9.53, "c": 5.729, "beta": 109.2}, "sites": [["Na", "2a", 0, 0, 0], ["Na", "2a", 0, 0.3165, 0], ["Na", "2a", 0, 0.657, 0], ["Na", "2b", 0, 0.1584, 0.5], ["Sc", "2b", 0, 0.8258, 0.5], ["Sb", "2b", 0, 0.491, 0.5], ["O", "4c", 0.2008, 0.6503, 0.7102], ["O", "4c", 0.2313, 0.4771, 0.2928], ["O", "4c", 0.2444, 0.3474, 0.7105]], "relaxed_in": "r²SCAN", "starting_structure": "a guess, made by putting other elements into another crystal's structure, and relaxing or resizing it with learned potentials"}, "values": {"sites": {"Na1": {"Vzz_1e21_V_per_m2": -1.67, "asymmetry": 0.87, "isotope": "23Na", "quadrupole_coupling_size_MHz": 4.2, "highest_NQR_line_MHz": 2.35}, "Na2": {"Vzz_1e21_V_per_m2": -0.91, "asymmetry": 0.37, "isotope": "23Na", "quadrupole_coupling_size_MHz": 2.28, "highest_NQR_line_MHz": 1.16}, "Na3": {"Vzz_1e21_V_per_m2": -1.91, "asymmetry": 0.19, "isotope": "23Na", "quadrupole_coupling_size_MHz": 4.82, "highest_NQR_line_MHz": 2.42}, "Na4": {"Vzz_1e21_V_per_m2": 0.9, "asymmetry": 0.09, "isotope": "23Na", "quadrupole_coupling_size_MHz": 2.27, "highest_NQR_line_MHz": 1.13}, "Sc": {"Vzz_1e21_V_per_m2": 2.28, "asymmetry": 0.06, "isotope": "45Sc", "quadrupole_coupling_size_MHz": 12.1, "highest_NQR_line_MHz": 2.59}, "Sb": {"Vzz_1e21_V_per_m2": -1.5, "asymmetry": 0.53, "Vzz_axis": "at 18° to its shortest bond (to O)", "isotope": "121Sb", "quadrupole_coupling_size_MHz": 19.6, "highest_NQR_line_MHz": 5.61}, "O1": {"Vzz_1e21_V_per_m2": 7.87, "asymmetry": 0.13, "isotope": "17O", "quadrupole_coupling_size_MHz": 4.87, "highest_NQR_line_MHz": 1.46}, "O2": {"Vzz_1e21_V_per_m2": 8.06, "asymmetry": 0.12, "isotope": "17O", "quadrupole_coupling_size_MHz": 4.99, "highest_NQR_line_MHz": 1.49}, "O3": {"Vzz_1e21_V_per_m2": 7.88, "asymmetry": 0.12, "isotope": "17O", "quadrupole_coupling_size_MHz": 4.88, "highest_NQR_line_MHz": 1.46}}}, "ground_state": {"method": "r²SCAN", "program": "dft", "energy_above_hull_meV_per_atom": 0, "magnetic_order": "none"}, "notes_on_the_results": {"notes": ["By Löwdin's projections, Sb's p orbital along the axis of Vzz holds 0.62 electrons, and the two across it 0.62 each on average. These counts move charge from anions to cations, so they compare only between sites with like neighbours, and to about 0.03 electron. In our tests an imbalance of under 0.2 electron followed the gradient poorly.", "Where the asymmetry is near 1, Vzz's sign and axis say little."]}, "run_times": {"this_property": ["r²SCAN single point with electric field gradients (12 atoms, 256 k-points): 47 s on 4 vCPUs (Intel Xeon).", "r²SCAN single point (12 atoms, 256 k-points): 53 s on 4 vCPUs (Intel Xeon).", "Together these used 6.7 vCPU-minutes."]}}